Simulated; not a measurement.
{"formula": "Fe2CoRh", "space_group": "P4/mmm", "property": "optical response and colour of a metal", "method": {"name": "r²SCAN", "program": "dft", "known_error": "In our tests on 21 metals, its reflectance near 633 nm missed the measured one by 4 percentage points in the median, but by 19 to 28 in copper, TiN and AuAl₂, and in an earlier test by 38 in VN."}, "notes": ["The spectrum is that of independent particles, without local fields or spin–orbit coupling. The free electrons' damping isn't calculated, but taken as 0.1 eV. The transitions between bands are smeared by 0.1 eV, and their lifetimes, which would smooth peaks and dips, are left out.", "A reflectance is a flat surface's at normal incidence, and the colour is that of its mirror reflection in daylight. They and ε are means over polarisations. The film is free-standing and has that mean ε, and the sunlight is AM1.5G. The sphere is far smaller than the wavelength, and a value for a range is a mean over photon energy. The dip is the lowest clear local minimum from 390 to 750 nm, and its place is only rough.", "These are the figures of the magnetic order that is given, and can change much with that order. The plasma energy and colour can be far off if the moments are false.", "The lowest plasmon is taken as the first energy at which ε₁ rises through zero with an ε₂ under 2, or under 5 if that zero is sharp.", "The remaining notes are on the crystal's structure and ground state.", "r²SCAN puts the magnetic metals Cr, Fe and Co too low in energy beside many of their compounds, so one that has been made can seem unstable, most of all where that element is among its competing phases.", "r²SCAN can give a metal moments that are too large, or that the real one lacks, and can choose the wrong order."], "caution": "The crystal's structure or ground state is in some doubt; see the notes after the results.", "structure": {"cell": {"a": 2.911, "c": 5.866}, "sites": [["Fe", "2g", 0, 0, 0.235], ["Co", "1c", 0.5, 0.5, 0], ["Rh", "1d", 0.5, 0.5, 0.5]], "relaxed_in": "r²SCAN", "starting_structure": "a calculated one from the Alexandria database"}, "values": {"unscreened_plasma_energy_of_free_electrons_eV": 5.82, "least_unscreened_plasma_energy_over_polarisations_eV": 5.62, "polarisation_of_plasmon_and_onset": "none, as they are those of the mean ε", "lowest_plasmon_eV": null, "interband_onset_eV": null, "reflectance_percent": {"450 nm": 56, "550 nm": 53, "633 nm": 53, "650 nm": 53}, "permittivity_at_633_nm": {"ε1": 3.4, "ε2": 22}, "dip_in_reflectance": {"wavelength_nm": 580, "reflectance_percent": 52}, "interband_ε2": {"0.5 eV": 31, "0.75 eV": 21, "1 eV": 17, "1.25 eV": 19, "1.5 eV": 30, "2 eV": 21, "3 eV": 24, "5 eV": 5.8}, "colour_CIELAB": {"L*": 78, "a*": -1, "b*": -3, "C*": 3}, "sunlight_absorbed_by_an_opaque_piece_percent": 40, "daylight_through_a_10_nm_film_percent": 19, "width_of_hyperbolic_range_eV": 0.0, "absorption_of_a_small_sphere_in_water_um2_per_um3": {"400 to 700 nm": 10, "700 to 1350 nm": 5.6}, "mean_interband_ε2_from_800_to_2500_nm": 22}, "ground_state": {"method": "r²SCAN", "program": "dft", "energy_above_hull_meV_per_atom": 11, "magnetic_order": "ferromagnetic"}, "notes_on_the_results": {"notes": ["The free electrons' plasma energy is 5.82 eV (5.6 across c and 6.2 along c). The mean ε₁ first rises through zero at 1.18 eV, but with an ε₂ of 19 that is too damped to count as a plasmon. The mean ε has no plasmon up to 24 eV.", "Up to 8 eV, the mean ε₂ of the transitions between bands has local peaks of 30 at 1.5 eV and 4.5 at 7.4 eV. It is already over 1 at 0.3 eV, the lowest energy that is looked at, so no onset is given.", "Between 0.5 and 5 eV, a small sphere of it in water absorbs with its most prominent peak at 1.16 eV, where its cross-section for each volume is 7.0 μm² per μm³ and ε is −4.7 + 13i for the polarisation that absorbs most. By 5 eV that cross-section has risen further, to 85. The sphere's plasmon needs ε₁ near −3.5 and a small ε₂.", "From 2.49 eV to 2.72 eV, ε₁ is negative for one polarisation and positive for another, and that is the widest of several such stretches. But to count as hyperbolic it has to be larger in size than ε₂ in both, and no such range is 0.05 eV wide. Within that stretch it comes nearest at 2.56 eV, where ε is −0.84 + 24i across c and 5.0 + 25i along c.", "The remaining notes are on the crystal's structure and ground state.", "The ground state leaves out spin–orbit coupling, which is strong on Rh, and can change or remove the moments, and with them the order and any gap."]}, "run_times": {"this_property": ["r²SCAN single point with independent-particle optics (4 atoms, 4,096 k-points, 77 bands, k·p interpolation between the k-points, spin-polarised): 3.8 min on 4 vCPUs (AMD EPYC)."]}}